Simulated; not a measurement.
{"formula": "Ni6Ir2Si", "space_group": "C2/m", "property": "electric field gradients and quadrupole couplings", "method": {"name": "r²SCAN", "program": "our DFT code", "known_error": "These runs use our DFT code's usual PAW data, as the ground state did."}, "notes": ["The gradients are for atoms at rest. Vzz is the tensor's principal value of largest size. A coupling is the size of eQVzz/h, for the isotope's tabulated quadrupole moment Q (Stone, IAEA, INDC(NDS)-0833, 2021). A site's number counts its element's sites in the structure's order.", "Spin–orbit coupling is left out, which can move the gradients at and beside Ir. In our tests it moved some heavy elements' by next to nothing, and Bi's in Bi₂Se₃ by over half.", "The gradients are those of the magnetic state, whose order, uneven filling of the orbitals or slight distortion can give a site a gradient or an asymmetry that the structure's symmetry forbids. Where it makes a site's atoms differ, the largest is given. An NQR line leaves out the hyperfine field of that order, which would split it.", "The remaining notes are on the crystal's structure and ground state.", "r²SCAN can give a metal moments that are too large, or that the real one lacks, and can choose the wrong order."], "caution": "Some of these results are doubtful; see the notes after them.", "values": {"sites": {"Ni1": {"Vzz_1e21_V_per_m2": -0.68, "asymmetry": 0.55, "isotope": "61Ni", "quadrupole_coupling_size_MHz": 2.66, "highest_NQR_line_MHz": 1.39}, "Ni2": {"Vzz_1e21_V_per_m2": 1.35, "asymmetry": 0.25, "isotope": "61Ni", "quadrupole_coupling_size_MHz": 5.3, "highest_NQR_line_MHz": 2.68}, "Ni3": {"Vzz_1e21_V_per_m2": -1.81, "asymmetry": 0.5, "isotope": "61Ni", "quadrupole_coupling_size_MHz": 7.11, "highest_NQR_line_MHz": 3.7}, "Ir": {"Vzz_1e21_V_per_m2": -11.7, "asymmetry": 0.06, "Vzz_axis": "at 82° to its shortest bond (to Si)", "isotope": "191Ir", "quadrupole_coupling_size_MHz": 231, "highest_NQR_line_MHz": 115}, "Si": {"Vzz_1e21_V_per_m2": 3.55, "asymmetry": 0.08}}}, "structure": {"cell": {"a": 11.071, "b": 3.572, "c": 5.566, "beta": 109.64}, "sites": [["Ni", "4i", 0.1144, 0, 0.6744], ["Ni", "4i", 0.2235, 0, 0.3319], ["Ni", "4i", 0.3277, 0, 0.0014], ["Ir", "4i", 0.4446, 0, 0.6798], ["Si", "2a", 0, 0, 0]], "relaxed_in": "r²SCAN", "starting_structure": "a calculated one from the Alexandria database"}, "ground_state": {"method": "r²SCAN", "program": "our DFT code", "energy_above_hull_meV_per_atom": 65, "magnetic_order": "ferromagnetic"}, "notes_on_the_results": {"notes": ["By Löwdin's projections in our DFT code, Ir's d orbitals hold 8.12 electrons, and dxy + dx²−y² − (dxz + dyz)/2 − dz² is −0.02, with z along the axis of Vzz. These counts move charge from anions to cations, so they compare only between sites with like neighbours, and to about 0.03 electron. A positive imbalance makes Vzz more positive, but uneven p orbitals, which aren't counted, often outweigh it.", "The gradient at Ir is less sure than the known error says.", "The gradient at Ni1, Ni2 and Ni3 is less sure than the known error says. In our repeats of gradients over 0.3 × 10²¹ V/m² that passed our other checks, our DFT code's and VASP's sizes differed by over a quarter at 17 of 48 sites of Ni, against 4% of the sites of most other elements.", "At Ni1, Ni2, Ni3 and Si, a coarser mesh of k-points may change the gradient by up to a quarter, or by 0.04 × 10²¹ V/m² where it is small."]}, "run_times": {"this_property": ["Our DFT code, r²SCAN single point with electric field gradients (9 atoms, 4,500 k-points, spin-polarised): 5.5 min on 16 vCPUs (Intel Xeon).", "Our DFT code, r²SCAN single point with electric field gradients on a coarser k-mesh as a check (9 atoms, 1,800 k-points, spin-polarised): 97 s on 16 vCPUs (Intel Xeon).", "Our DFT code, r²SCAN single point (9 atoms, 1,024 k-points, spin-polarised): 56 s on 16 vCPUs (AMD EPYC).", "Together these used 2.1 vCPU-hours."]}}